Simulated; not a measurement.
{"formula": "Cu10ZnFe4Sn5S20", "space_group": "I-42m", "property": "refractive index and optical absorption", "method": {"name": "r²SCAN by independent particles, moved to HSE06's gap, without excitons, local fields, phonons or spin–orbit coupling", "program": "dft", "known_error": "We have no test on magnets, and in our tests on 54 other crystals with direct gaps over 1.2 eV, it missed the refractive index measured below the gap by 3% on average."}, "notes": ["HSE06 can open a false gap in a magnetic chalcogenide, pnictide or intermetallic compound of V, Cr, Fe, Co or Ni that is really a metal, or make a real gap far too wide: in one of our tests three times the measured one.", "The onsets share the error of HSE06's gap. In our tests on 44 magnetic insulators of 3d metals, HSE06 missed the measured gap, mostly an edge of absorption, by 0.7 eV on average, and was usually too wide.", "The remaining notes are on the crystal's structure and ground state.", "r²SCAN can choose the wrong magnetic order, or give one to a crystal that really has none."], "caution": "Some of these results are doubtful; see the notes after them.", "values": {"refractive_index_at_long_wavelengths": 2.96, "electronic_permittivity": 8.74, "refractive_index_at_589_nm": 3.55, "refractive_index_at_589_nm_by_polarisation": {"across c": 3.47, "along c": 3.69}, "birefringence_at_long_wavelengths": 0.008, "birefringence_at_589_nm": 0.243, "abbe_number": null, "onset_of_direct_absorption_at_1_per_μm_eV": 1.5, "onset_above_band_gap_eV": 0.05, "onset_of_direct_absorption_at_10_per_μm_eV": 1.92, "direct_absorption_at_589_nm_per_μm": 16, "efficiency_of_an_ideal_solar_cell_0.5_μm_thick_by_direct_absorption_percent": 30.8}, "structure": {"cell": {"a": 5.439, "c": 53.36}, "sites": [["Cu", "4d", 0, 0.5, 0.25], ["Cu", "8h", 0, 0.5, 0.0505], ["Cu", "8h", 0, 0.5, 0.1502], ["Zn", "2a", 0, 0, 0], ["Fe", "4e", 0, 0, 0.2001], ["Fe", "4e", 0, 0, 0.3997], ["Sn", "2b", 0, 0, 0.5], ["Sn", "4e", 0, 0, 0.1004], ["Sn", "4e", 0, 0, 0.2999], ["S", "8i", 0.2389, 0.2389, 0.1737], ["S", "8i", 0.239, 0.239, 0.7735], ["S", "8i", 0.2387, 0.2387, 0.3733], ["S", "8i", 0.2396, 0.2396, 0.5739], ["S", "8i", 0.2424, 0.2424, 0.9732]], "relaxed_in": "r²SCAN", "starting_structure": "a calculated one from the Materials Project"}, "ground_state": {"method": "r²SCAN", "program": "dft", "energy_above_hull_meV_per_atom": 17, "magnetic_order": "antiferromagnetic"}, "notes_on_the_results": {"notes": ["Every transition is moved up by 0.84 eV, which makes the least direct gap 1.44 eV, as in HSE06. That is also its band gap. The calculated cell, of 80 atoms, is nearly 10 copies of a smaller one, whose bands it folds together, so the least direct gap here may be an indirect gap of that smaller cell.", "The transition across r²SCAN's least direct gap is weak: its Kane energy 2|p|²/m is 0.33 eV, as a mean over polarisations (0.49 across c and 0.00 along c). That is summed over the 2 transitions within about 0.03 eV of the lowest. The first transition at that point whose mean Kane energy is 1 eV or more lies 0.18 eV higher.", "Some polarisation reaches 1 per μm at 1.47 eV, and at 1.67 eV all of them do, a spread of 0.19 eV. By axis, it is first reached at 1.47 eV across c and 1.67 eV along c.", "Up to 8 eV, the mean ε₂, smoothed by 0.1 eV, has peaks of 10 at 2.4 eV and 7.6 at 5.7 eV.", "Light of 589 nm lies above the direct gap, so the index there is the real part of a complex one, which we haven't tested and which can change fast with the wavelength. The mean index doesn't rise from 656 nm to 486, where it is 3.80 and 2.78, so it has no Abbe number.", "Sunlight (AM1.5G) offers 31.1 mA/cm² above the band gap of 1.44 eV, of which a film 500 nm thick on a mirror, with no reflection at its front, absorbs 29.3. With only the radiative loss of a perfect absorber with that gap, a film's efficiency would be 30.8%. That is as uncertain as the absorption near the edge.", "The shift exceeds the gap that it corrects, so the strength of the absorption near the edge is uncertain. Where that absorption is strong, the index is uncertain too, even at long wavelengths. In a magnet one shift for all transitions is crude, and those within an ion's own shell, which colour many such crystals, are missing.", "The order of its spins splits polarisations that the given structure makes alike, so the spread of the onsets is unsure, and the birefringence may owe something to that order.", "The remaining notes are on the crystal's structure and ground state.", "Without a U, the gap in r²SCAN of a compound with moments on an open d shell can be several times too narrow."]}, "run_times": {"this_property": ["HSE06 single point with band energies (80 atoms, 9 k-points, bands at 3 k-points, spin-polarised): 13 min on 32 vCPUs (Intel Xeon).", "r²SCAN single point with independent-particle optics (80 atoms, 50 k-points, 798 bands, k·p interpolation between the k-points, spin-polarised): 7.8 min on 32 vCPUs (AMD EPYC).", "r²SCAN single point with independent-particle optics (80 atoms, 50 k-points, 1 k-point for the optics, 149 empty bands, spin-polarised): 1.7 h on 16 vCPUs (Intel Xeon).", "Together these used 39 vCPU-hours."]}}